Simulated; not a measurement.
{"formula": "Sr2ZnN2", "space_group": "I4/mmm", "property": "point defect", "of": {"defect": "interstitial H"}, "method": {"name": "r²SCAN supercell at one k-point, searched from several starting structures in PBEsol, corrected for its size, and set against HSE06's band edges", "program": "VASP 6.6.1, with our DFT code for the band edges and the permittivity, and pydefect 0.10.1 for the correction", "known_error": "Hydrogen's levels were 0.07 eV from measured ones on average in eight semiconductors; formation energies were 0.5 eV off for Schottky and Frenkel pairs, nearly all in halides, and a like calculation of neutral oxygen vacancies was 0.8 eV off."}, "notes": ["Charges from +1 to −1 were calculated, in a supercell of 60 atoms whose images lie 10.9 Å apart. There, at one mean-value k-point, away from Γ, VASP relaxed nine defect structures with PBEsol, and then, with r²SCAN, the best at each charge that the defect held. A relaxation stops, often at its first step in the second functional, once it is predicted to gain under 4 meV more in the first or 8 meV in the second, and that gain is counted. One that runs out of steps may have up to 50 meV left. The size correction (after Kumagai and Oba) uses a static permittivity of 15.4.", "Only its likeliest places were calculated, so a lower one may have been missed. Only the nearest neighbours are listed, so longer bonds may be left out.", "The remaining notes are on the crystal's structure and ground state.", "The gap in r²SCAN is typically 20 to 30% too narrow, by our tests."], "caution": "Some of these results are doubtful; see the notes after them.", "values": {"host_band_gap_eV": 1.67, "stable_charges": [1, -1], "further_charges_may_be_stable": true, "transition_levels": [{"charges": "+1/-1", "above_valence_band_eV": 1.4, "below_conduction_band_eV": 0.27}], "formation_energy_with_fermi_level_at_valence_band_top_eV": {"+1": -0.49, "-1": 2.31}, "formation_energy_with_fermi_level_in_mid_gap_eV": 0.34, "growth_for_these_energies": {"favours_the_defect": "most", "chemical_potentials_from_elements_at_0_K_eV": {"H": -0.74}, "in_equilibrium_with": ["N₂ gas at 1000 K and 1 bar", "solid Sr₄Zn₅₁ from the Materials Project", "solid SrNH from the Materials Project"]}}, "structure": {"cell": {"a": 3.853, "c": 12.773}, "sites": [["Sr", "4e", 0, 0, 0.3415], ["Zn", "2a", 0, 0, 0], ["N", "4e", 0, 0, 0.1425]], "relaxed_in": "r²SCAN", "starting_structure": "a measured one from the Crystallography Open Database"}, "ground_state": {"method": "r²SCAN", "program": "our DFT code", "energy_above_hull_meV_per_atom": 0, "magnetic_order": "none"}, "notes_on_the_results": {"notes": ["Aligned by the mean electrostatic potential, HSE06's valence-band top lies 0.50 eV below r²SCAN's, and its conduction-band bottom 0.04 eV above r²SCAN's, whose gap is 1.13 eV with the supercell's settings. Unless it is said below, a deep level stays put while those edges move, so its depth changes by that edge's shift.", "The level (+1/−1) is where those two charges cross, but the charge 0 may be stable between them, since the search for a trapped electron found only one that has at most a quarter of its orbital on any one atom, and whose depth this method can't give. The charge of −1 may not be stable at all, since the state at a charge of 0 may lie lower.", "At a charge of +1, it has 1 N at 1.03 Å. At a charge of −1, it has 2 Zn at 1.92 Å and 2 Sr at 2.38 Å.", "From H₂ gas at 1000 K and 1 bar, whatever else that would form, H⁺ costs −0.52 eV with the Fermi level at the valence-band top.", "These further numbers aren't settled. At a charge of 0 the search for a trapped electron found one that is bound by 0.27 eV, but only 20% of it lies on its leading atom. The distortion that traps the electron costs 0.59 eV, so that its light would peak at 0.82 eV.", "H₂ and N₂ are taken as no richer than at 1000 K and 1 bar, and all else is at 0 K. With the Fermi level less than 0.49 eV above the valence-band top its energy is below zero, so it would form until it had pushed the Fermi level back."]}, "run_times": {"this_property": ["Our DFT code, r²SCAN single point (5 atoms, 100 k-points): 5 s on 4 vCPUs (AMD EPYC).", "Our DFT code, HSE06 single point with band energies (5 atoms, 147 k-points, bands at 3 k-points): 39 s on 16 vCPUs (AMD EPYC).", "Our DFT code, r²SCAN single point with band energies (5 atoms, 243 k-points, bands at 4 k-points): 7 s on 4 vCPUs (AMD EPYC).", "Our DFT code, r²SCAN DFPT Γ-point phonons, permittivity and Born charges with their ground state (5 atoms, 243 k-points, further k-points of its own for the field's response): 18 s on 16 vCPUs (AMD EPYC).", "pydefect, finite-size charge corrections, 15 runs: 2 to 4 s each on 4 vCPUs, summing to 39 s.", "Its runs, timed or not, include those on the perfect crystal, and any on an element, but not those behind its hull of competing phases."]}}